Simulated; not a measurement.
{"formula": "ZrGeTeSe3", "space_group": "Cmc2_1", "property": "refractive index and optical absorption", "method": {"name": "r²SCAN+rVV10 by independent particles, moved to HSE06's gap, without excitons, local fields, phonons or spin–orbit coupling", "program": "dft", "known_error": "In our tests on 54 crystals with direct gaps over 1.2 eV, it missed the refractive index measured below the gap by 3% on average, while Abbe numbers were about a quarter too high, and absorption near the edge was often only half the measured."}, "notes": ["Local fields would lower the index and the absorption most for light polarised perpendicular to its layers. In our tests on four layered semiconductors, that index less the one within the layers was 0.2 to 0.6 too high, so a large birefringence may be half the real one, and a small one many times too small or of the wrong sign. If p, d or f levels of Te form a band edge, spin–orbit coupling mixes them, which can brighten a weak or forbidden transition, though not one that parity forbids, and can shrink the spread between polarisations.", "Coordinates of k are in the reciprocal axes of the conventional cell.", "The remaining notes are on the crystal's structure and ground state.", "Without spin–orbit coupling, a narrow gap in r²SCAN+rVV10 of a compound of Sb, Te, Hg or Tl can be too wide as well as too narrow."], "caution": "Some of these results are doubtful; see the notes after them.", "values": {"refractive_index_at_long_wavelengths": 3.29, "electronic_permittivity": 10.8, "refractive_index_at_589_nm": 3.57, "refractive_index_at_589_nm_by_polarisation": {"along a": 3.48, "along b": 3.5, "along c": 3.72}, "birefringence_at_long_wavelengths": 0.258, "birefringence_at_589_nm": 0.245, "abbe_number": null, "onset_of_direct_absorption_at_1_per_μm_eV": 1.21, "onset_above_band_gap_eV": 0.25, "onset_of_direct_absorption_at_10_per_μm_eV": 1.63, "direct_absorption_at_589_nm_per_μm": 10, "efficiency_of_an_ideal_solar_cell_0.5_μm_thick_by_direct_absorption_percent": 24.6}, "structure": {"cell": {"a": 3.804, "b": 15.383, "c": 10.462}, "sites": [["Zr", "4a", 0, 0.1511, 0], ["Ge", "4a", 0, 0.2743, 0.2037], ["Te", "4a", 0, 0.4945, 0.4735], ["Se", "4a", 0, 0.1233, 0.7315], ["Se", "4a", 0, 0.2285, 0.4286], ["Se", "4a", 0, 0.4026, 0.6769]], "relaxed_in": "r²SCAN+rVV10", "starting_structure": "a calculated one from the Open Quantum Materials Database"}, "ground_state": {"method": "r²SCAN+rVV10", "program": "dft", "energy_above_hull_meV_per_atom": 21, "magnetic_order": "none"}, "notes_on_the_results": {"notes": ["Every transition is moved up by 0.36 eV, which makes the least direct gap 0.97 eV, as in HSE06. That is also its band gap, to within 0.02 eV.", "The transition across r²SCAN+rVV10's least direct gap, at the zone-boundary point k = (0, 1, 0), is weak: its Kane energy 2|p|²/m is 0.04 eV, as a mean over polarisations (0.00 along a, 0.11 along b and 0.00 along c). The first transition at that point whose mean Kane energy is 1 eV or more lies 0.42 eV higher.", "Some polarisation reaches 1 per μm at 1.15 eV, and at 1.38 eV all of them do, a spread of 0.24 eV. By axis, it is first reached at 1.15 eV along a, 1.38 eV along b and 1.38 eV along c.", "Up to 8 eV, the mean ε₂, smoothed by 0.1 eV, has peaks of 14 at 3.8 eV and 12 at 5.6 eV.", "Light of 589 nm lies above the direct gap, so the index there is the real part of a complex one, which we haven't tested and which can change fast with the wavelength. The mean index rises by 0.3008 from 656 to 486 nm, for an Abbe number of 8.5, which doesn't count, since the crystal absorbs at or near those wavelengths.", "Sunlight (AM1.5G) offers 50.7 mA/cm² above the band gap of 0.96 eV, of which a film 500 nm thick on a mirror, with no reflection at its front, absorbs 40.3. With only the radiative loss of a perfect absorber with that gap, a film's efficiency would be 24.6%.", "Spin–orbit coupling, which is left out, narrows the band gap by 0.06 eV, but hardly changes the least direct one.", "The onsets share the error of HSE06's gap. In our tests on 27 semiconductors to which it gave under 1 eV, HSE06 missed the measured gap by 0.2 eV on average."]}, "run_times": {"this_property": ["HSE06 single point with band energies (12 atoms, 81 k-points, bands at 4 k-points): 51 s on 16 vCPUs (AMD EPYC).", "r²SCAN+rVV10 single point with independent-particle optics (12 atoms, 120 k-points, 60-point k-mesh for the optics, 156 bands, k·p interpolation between the k-points): 2.0 min on 4 vCPUs (AMD EPYC).", "r²SCAN+rVV10 single point with independent-particle optics (12 atoms, 120 k-points, 1 k-point for the optics, 29 empty bands): 79 s on 4 vCPUs (AMD EPYC).", "Together these used 27 vCPU-minutes."]}}